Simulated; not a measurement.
{"formula": "SrHfTaIr2", "space_group": "I-4m2", "property": "orbital make-up of the electronic states", "method": {"name": "r²SCAN, with Löwdin's projections of the states", "program": "our DFT code", "known_error": "In our tests on 61 crystals, our DFT code and VASP agreed within 0.05 eV on a centre and 1 point on a share nine times in ten, but another choice of orbitals often changes a share by 10 to 60% of itself, and typically moves a centre by 0.1 eV, or by 0.3 for an early metal's d and 0.7 for a metal's p."}, "notes": ["Our DFT code projects the states on free atoms' orbitals, made orthogonal by Löwdin's method, and our own script averages over energy, so counts and shares are approximate.", "A shell's centre is the mean energy of the middle 80% of its filled states, over all its element's atoms, and its marks are the means around their 10% and 90% points. Its count includes its share of the bonds, so a formally empty shell has one too.", "Energies are from the Fermi level, and states are counted down to −12 eV, or −17 for Hf 5d and Ta 5d. A shell may have gaps between its marks, so its centre is a mean and needn't be a level. Weight in a distant band can pull a mark far out, and the centre too.", "Densities of states are of both spins, and are converged to about 5%, except beside narrow peaks and in dips. Those at the Fermi level are averaged over about 0.1 eV, so beside a steep edge they take in its tail.", "The rest of the states lies in shells that aren't named, such as most elements' outer s, or in no orbital, as between the atoms. Most metals' empty p shells aren't projected on, so their neighbours' counts and shares take in part of that weight.", "The empty d shell of Sr is projected on for the shares, and not for the counts.", "The d shell of Sr is wide enough to take in part of the neighbours' states, so its weight at the Fermi level can be too high.", "These states are calculated without spin–orbit coupling, which would split Hf 5d, Ir 5d and Ta 5d."], "structure": {"cell": {"a": 4.499, "c": 10.806}, "sites": [["Sr", "2a", 0, 0, 0], ["Hf", "2c", 0, 0.5, 0.25], ["Ta", "2d", 0, 0.5, 0.75], ["Ir", "4e", 0, 0, 0.3771]], "relaxed_in": "r²SCAN", "starting_structure": "a calculated one from the Alexandria database"}, "values": {"filled_shells": {"Hf 5d": {"electrons_per_atom": 3.1, "centre_eV": -2.66, "lower_mark_eV": -4.5, "upper_mark_eV": -0.4}, "Ta 5d": {"electrons_per_atom": 4.0, "centre_eV": -2.51, "lower_mark_eV": -4.4, "upper_mark_eV": -0.3}, "Ir 5d": {"electrons_per_atom": 8.0, "centre_eV": -3.29, "lower_mark_eV": -4.3, "upper_mark_eV": -1.9}}, "states_at_the_fermi_level_per_eV_per_atom": 0.6, "mean_states_per_eV_per_atom_in_ranges_from_the_fermi_level": {"−1.5 to 0 eV": 0.59, "−0.3 to 0 eV": 0.73, "0 to 0.3 eV": 0.43, "0 to 1.5 eV": 0.54}, "shares_at_the_fermi_level_percent": {"Ta 5d": 33, "Hf 5d": 23, "Ir 5d": 15, "Sr 4d": 14, "the rest": 16}, "states_at_the_fermi_level_per_eV_per_atom_of_its_element": {"Sr 4d": 0.41, "Hf 5d": 0.69, "Ta 5d": 0.99, "Ir 5d": 0.22}}, "ground_state": {"method": "r²SCAN", "program": "our DFT code", "energy_above_hull_meV_per_atom": 24, "magnetic_order": "none"}, "notes_on_the_results": {"notes": ["Within 1.5 eV of the Fermi level the density of states, per eV and atom and averaged over about 0.1 eV, is highest (0.90) at the upper end of that range. Within 1.5 eV of the Fermi level it is lowest (0.32) at +0.30 eV."]}, "run_times": {"this_property": ["Our DFT code, r²SCAN single point with density of states, 2 runs (5 atoms, 9×9×9 k-mesh, 16×16×16 k-mesh for the density of states): 95 s each on 4 vCPUs (AMD EPYC).", "Of these, the runs added for the analysis of the shells (methods run: r²SCAN) used 6.3 vCPU-minutes.", "Of these, the runs added for the analysis of the Fermi level (methods run: r²SCAN) used 6.3 vCPU-minutes.", "A calculation may also rest on runs that weren't added for it."]}}